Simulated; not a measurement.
{"formula": "Ca2SbAs2", "space_group": "P4/mbm", "property": "optical response and colour of a metal", "method": {"name": "r²SCAN+rVV10", "program": "dft", "known_error": "In our tests on 21 metals, its reflectance near 633 nm missed the measured one by 4 percentage points in the median, but by 19 to 28 in copper, TiN and AuAl₂, and in an earlier test by 38 in VN."}, "notes": ["The spectrum is that of independent particles, without local fields or spin–orbit coupling. The free electrons' damping isn't calculated, but taken as 0.1 eV. The transitions between bands are smeared by 0.1 eV, and their lifetimes, which would smooth peaks and dips, are left out.", "The lowest plasmon is taken as the first energy at which ε₁ rises through zero with an ε₂ under 2, or under 5 if that zero is sharp. The strongest peak of energy loss can lie far higher."], "values": {"unscreened_plasma_energy_of_free_electrons_eV": 3.15, "least_unscreened_plasma_energy_over_polarisations_eV": 2.26, "polarisation_of_plasmon_and_onset": "along c", "lowest_plasmon_eV": 1.68, "interband_onset_eV": null, "width_of_clear_window_above_plasmon_eV": 0.11, "reflectance_percent": {"450 nm": 51, "550 nm": 48, "633 nm": 42, "650 nm": 43}, "permittivity_at_633_nm": {"ε1": -1.3, "ε2": 16}, "dip_in_reflectance": {"wavelength_nm": 630, "reflectance_percent": 42}, "interband_ε2": {"0.5 eV": 30, "0.75 eV": 34, "1 eV": 34, "1.25 eV": 44, "1.5 eV": 24, "2 eV": 17, "3 eV": 8.0, "5 eV": 7.9}, "plasmonic_quality_−ε1/ε2_at_633_nm": 0.08, "colour_CIELAB": {"L*": 74, "a*": -3, "b*": -3, "C*": 4}, "sunlight_absorbed_by_an_opaque_piece_percent": 42, "daylight_through_a_10_nm_film_percent": 40, "width_of_hyperbolic_range_eV": 0.03, "absorption_of_a_small_sphere_in_water_um2_per_um3": {"400 to 700 nm": 13, "700 to 1350 nm": 12}, "mean_interband_ε2_from_800_to_2500_nm": 35}, "structure": {"cell": {"a": 7.816, "c": 4.018}, "sites": [["Ca", "4g", 0.1491, 0.6491, 0], ["Sb", "2b", 0, 0, 0.5], ["As", "4h", 0.3405, 0.8405, 0.5]], "relaxed_in": "r²SCAN+rVV10", "starting_structure": "a calculated one from the Alexandria database"}, "ground_state": {"method": "r²SCAN+rVV10", "program": "dft", "energy_above_hull_meV_per_atom": 104, "magnetic_order": "none"}, "notes_on_the_results": {"notes": ["A reflectance is a flat surface's at normal incidence, and the colour is that of its mirror reflection in daylight. They and ε are means over polarisations. The film is free-standing, and the sunlight is AM1.5G. The sphere is far smaller than the wavelength, and a value for a range is a mean over photon energy. The dip is the lowest clear local minimum from 390 to 750 nm, and its place is only rough.", "The crystal is so anisotropic that the film is calculated from the whole tensor of ε, and not from its mean. The film's value is the daylight that passes through flat grains which are much wider than the wavelength, averaged over all their orientations, for unpolarised light that falls face on. A single crystal 10 nm thick would pass 18 to 48%, depending on its orientation. A film whose grains are far smaller than its thickness would pass 31%, by Bruggeman's effective medium. We haven't tested either model of the grains against a measured film, and grains of a size between them can give a value outside both.", "The free electrons' plasma energy is 3.15 eV (2.3 across c and 4.4 along c). The plasmon is given for light polarised along c, where the crystal conducts best. With the transitions between bands, the lowest plasmon lies at 1.68 eV, where that polarisation's ε₁ rises through zero and ε₂, with the free electrons' part, is 1.3. By axis, the lowest plasmons are: none under 8 eV (a zero at 0.24 eV is too damped) across c and 1.68 eV along c.", "Up to 8 eV, the mean ε₂ of the transitions between bands has local peaks of 44 at 1.2 eV and 9.4 at 4.7 eV. For light polarised along c, the ε₂ of the transitions between bands is already over 1 at 0.3 eV, the lowest energy that is looked at, so no onset is given. But it falls under 1 higher up. Counting only energies below 5 eV, it stays there longest from 1.40 eV, and that stretch ends at 1.79 eV. It stays under 1 from the plasmon up to 1.79 eV, which is a clear window of 0.11 eV.", "At 633 nm, by axis, ε is −3.3 + 23i across c and 2.8 + 1.5i along c. Depending on the polarisation, it reflects 59% across c and 10% along c, a contrast of 49 points.", "Between 0.5 and 5 eV, a small sphere of it in water absorbs with its most prominent peak at 1.44 eV, where its cross-section for each volume is 34 μm² per μm³ and ε is −3.4 + 1.6i for the polarisation that absorbs most. By 5 eV that cross-section has risen further, to 61. The sphere's plasmon needs ε₁ near −3.5 and a small ε₂.", "From 1.68 eV to 6.33 eV, ε₁ is negative for one polarisation and positive for another, and that is the widest of several such stretches. But to count as hyperbolic it has to be larger in size than ε₂ in both, and no such range is 0.05 eV wide. Within that stretch it comes nearest at 2.84 eV, where ε is −8.0 + 11i across c and 8.6 + 3.7i along c."]}, "run_times": {"this_property": ["r²SCAN+rVV10 single point with independent-particle optics (10 atoms, 224 k-points, 112-point k-mesh for the optics, 155 bands, k·p interpolation between the k-points): 96 s on 4 vCPUs (Intel Xeon)."]}}